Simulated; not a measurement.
{"formula": "BaMoO4", "space_group": "I4_1/a", "property": "the optical frequencies, with the atoms that move in each", "method": {"name": "lattice dynamics at Γ, starting from the crystal as relaxed in optB88-vdW", "program": "VASP 6.6.1", "run_in": "optB88-vdW", "as_run": ["VASP calculated the vibrations at Γ from displacements in optB88-vdW, for the relaxed crystal."], "in_general": "The harmonic frequencies at the zone centre of the primitive cell are calculated in the ground state's own method and magnetic order, for a metal or an insulator. They leave out the longitudinal shift, anharmonicity and the rest of the zone, so they can't show that a crystal is stable. Against 15 or more crystals' measurements, r²SCAN's and HSE06's highest frequency was typically 2 or 3% off, more if soft. Our DFT code gives the force constants, or VASP the forces on displaced atoms, from which our own scripts take them. The scripts impose the crystal's symmetry and the acoustic sum rule, and find the modes."}, "notes": ["VASP calculated the vibrations at Γ from displacements in optB88-vdW, for the relaxed crystal."], "structure": {"origin_choice": 2, "cell": {"a": 5.613, "c": 12.786}, "sites": [["Ba", "4a", 0, 0.25, 0.125], ["Mo", "4b", 0, 0.25, 0.625], ["O", "16f", 0.122, 0.0158, 0.7028]], "relaxed_in": "optB88-vdW", "starting_structure": "a measured one from the Crystallography Open Database"}, "values": {"lowest_optical_vibration_at_Γ_in_cm⁻¹": 78, "highest_vibration_at_Γ_without_the_longitudinal_shift_in_cm⁻¹": 875}, "notes_on_the_results": {"notes": ["Optical vibrations at Γ in cm⁻¹, each with the element that has the largest share of its kinetic energy: 78 (×2, 66% Ba), 78 (53% Mo), 96 (×2, 68% O), 112 (×2, 38% Mo), 127 (53% Ba), 135 (73% Ba), 145 (×2, 49% O), 149 (100% O), 194 (×2, 81% O), 200 (100% O), 271 (86% O), 308 (×2, 83% O), 313 (100% O), 316 (100% O), 337 (92% O), 349 (×2, 89% O), 363 (97% O), 366 (100% O), 781 (×2, 78% O), 784 (81% O), 794 (×2, 78% O), 820 (78% O), 874 (100% O), 875 (100% O). In a polar crystal these are the transverse frequencies.", "Each element's frequency in cm⁻¹, if one of its atoms moved in every primitive cell, all in step, with the other atoms held, as a root mean square over sites and directions: Ba 102, Mo 393 and O 486. The root mean square of all the frequencies at Γ, with the three acoustic ones as zero, is 430 cm⁻¹."]}, "run_times": {"this_calculation": ["VASP, optB88-vdW forces in one displaced cell for Γ phonons, 10 runs (12 atoms, 4×4×4 k-mesh): 2.1 to 3.1 min each on 16 vCPUs, summing to 25 min."]}}